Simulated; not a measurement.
{"formula": "K3Pb2Cl8", "space_group": "P-1", "property": "band gap", "method": {"name": "HSE06, without phonons or spin–orbit coupling, but for the values that name the coupling", "program": "dft", "known_error": "We have no test on such magnets, and in our tests on 44 magnetic insulators of 3d metals HSE06 missed the measured gap by 0.7 eV on average."}, "notes": ["Whether the gap is direct is judged in the zone of the magnetic cell, which is twice as large as the crystal's primitive cell and folds its bands.", "That is with the moments along c, and is only an estimate, since a magnet's band edges may be other states in the two methods.", "The remaining notes are on the crystal's structure and ground state.", "r²SCAN+rVV10 can choose the wrong magnetic order, or give one to a crystal that really has none."], "caution": "The crystal's structure or ground state is in some doubt; see the notes after the results.", "structure": {"cell": {"a": 8.508, "b": 8.82, "c": 8.733, "alpha": 60.51, "beta": 60.46, "gamma": 62.06}, "sites": [["K", "1a", 0, 0, 0], ["K", "1d", 0.5, 0, 0], ["K", "1g", 0, 0.5, 0.5], ["Pb", "1c", 0, 0.5, 0], ["Pb", "1e", 0.5, 0.5, 0], ["Cl", "2i", 0.2159, 0.2877, 0.785], ["Cl", "2i", 0.231, 0.2845, 0.2174], ["Cl", "2i", 0.2358, 0.7115, 0.7896], ["Cl", "2i", 0.2689, 0.7325, 0.2156]], "relaxed_in": "r²SCAN+rVV10", "starting_structure": "a calculated one from the Materials Project"}, "values": {"band_gap_eV": 0.85, "gap_type": "indirect", "least_direct_gap_eV": 0.95, "band_gap_with_spin_orbit_eV": 0.85, "sizes_of_the_largest_moments_within_atomic_spheres_μB": {"Pb": 0.2, "Cl": 0.13}}, "ground_state": {"method": "r²SCAN+rVV10", "program": "dft", "energy_above_hull_meV_per_atom": 107, "band_gap_eV": 0.32, "band_gap_with_spin_orbit_eV": 0.32, "magnetic_order": "antiferromagnetic", "kind_of_order_is_decided_in_this_method": false}, "notes_on_the_results": {"notes": ["Spin–orbit coupling doesn't change the gap in r²SCAN+rVV10 on this structure, and so is taken not to change HSE06's.", "The coupling changes the ground state's gap, and its direct gaps on average, by so little that the bands are taken not to be inverted by it.", "The remaining notes are on the crystal's structure and ground state.", "The magnetic order is undecided, since the lowest states are too close to rank with confidence. The spins lie 8.5 Å or more apart and hardly couple, so they would be paramagnetic at all but the lowest temperatures.", "The gap depends on the order: in r²SCAN+rVV10 and on the same k-points, another state, with a net moment of 1.0 μB per formula unit, has a gap that is 0.14 eV narrower.", "By the formula's charges, its Pb has a partly filled s shell, so in the real crystal those ions may split into two valences, and have no moments. In our tests the lowest forms of BaBiO₃, SrBiO₃ and BiO₂ had two Bi sites and no moments."]}, "run_times": {"this_property": ["HSE06 single point with band energies (26 atoms, 4 k-points, bands at 5 k-points, spin-polarised): 60 s on 32 vCPUs (AMD EPYC)."]}}